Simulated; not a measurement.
{"formula": "AgSeO4", "space_group": "C2/c", "property": "band gap", "method": {"name": "HSE06, without phonons or spin–orbit coupling", "program": "dft", "known_error": "We have no test on such magnets, and in our tests on 44 magnetic insulators of 3d metals HSE06 missed the measured gap by 0.7 eV on average."}, "notes": ["The least direct gap is taken within one spin.", "HSE06's band edges were sought on its k-mesh, at points where the ground state's bands lie at or near their edges, and where its own levels pointed to a narrower gap. So a place that symmetry doesn't fix is usually taken from those bands, and is only rough.", "Coordinates of k are in the reciprocal axes of the conventional cell.", "The remaining notes are on the crystal's structure and ground state.", "r²SCAN can choose the wrong magnetic order, or give one to a crystal that really has none."], "caution": "The crystal's structure or ground state is in some doubt; see the notes after the results.", "values": {"band_gap_eV": 1.95, "gap_type": "between opposite spins", "valence_top_at": "zone-boundary point k = (1, 0, 0)", "conduction_bottom_at": "near k = (0.89, 0, −0.16)", "least_direct_gap_eV": 2.88, "least_direct_gap_at": "zone-boundary point k = (1, 0, 0)", "sizes_of_the_largest_moments_within_atomic_spheres_μB": {"Ag": 0.55, "O": 0.11}}, "structure": {"cell": {"a": 8.368, "b": 5.424, "c": 8.228, "beta": 95.35}, "sites": [["Ag", "4c", 0.25, 0.25, 0], ["Se", "4e", 0, 0.0831, 0.25], ["O", "8f", 0.0139, 0.2545, 0.0853], ["O", "8f", 0.1657, 0.0849, 0.7722]], "relaxed_in": "r²SCAN", "starting_structure": "a calculated one, made by putting other elements into a structure from the Materials Project or the Crystallography Open Database and relaxing it with the learned potential PET-OMat"}, "ground_state": {"method": "r²SCAN", "program": "dft", "energy_above_hull_meV_per_atom": 19, "band_gap_eV": 0.6, "magnetic_order": "ferromagnetic"}, "notes_on_the_results": {"notes": ["The valence top is in the majority spin, and the conduction bottom in the other.", "At their nearest, the two edges' k-points lie 0.15 Å⁻¹ apart.", "The remaining notes are on the crystal's structure and ground state.", "The crystal's relaxation moved far from the starting structure."]}, "run_times": {"this_property": ["HSE06 single point with band energies (12 atoms, 48 k-points, bands at 4 k-points, spin-polarised): 44 s on 16 vCPUs (AMD EPYC)."]}}